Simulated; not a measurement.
{"material": "amorphous Si₆₄Mg₂₉Al₇ oxide", "nominal_atomic_percent": {"Al": 2.62, "Mg": 10.84, "O": 62.62, "Si": 23.93}, "how_its_cells_were_made": "The learned potential PET-MAD-S 1.6 cooled 6 melts of about 99 atoms (starting temperature 3800 to 4400 K) at 85 to 96 K/ps, with its pressure corrected to DFT's, to 45% of their starting temperature, and then to 300 K in a few ps. VASP, in r²SCAN+rVV10 without spin, then relaxed each glass's atoms and volume at 0 K. Springs kept the hot anions from pairing. So fast a quench leaves more disorder than a real glass has, and the composition may really crystallise or unmix.", "cell": "Number 4 of 6. One cell's values scatter about the glass's.", "atoms_in_the_cell": {"Al": 2, "Mg": 11, "O": 62, "Si": 24}, "structure": {"method": "A learned potential's quench, last relaxed in r²SCAN+rVV10 by our DFT code.", "cubic_cell_side_angstrom": 10.851, "positions_angstrom": {"Al": [[6.01, 10.29, 6.53], [7.94, 3.79, 10.18]], "Mg": [[4.22, 1.02, 9.38], [9.8, 3.17, 4.39], [3.17, 9.33, 8.0], [6.47, 7.78, 5.65], [5.0, 3.41, 0.18], [8.72, 9.85, 0.88], [6.21, 2.6, 7.48], [7.64, 4.78, 5.13], [4.52, 7.09, 7.4], [7.68, 7.0, 10.66], [2.17, 6.54, 8.94]], "O": [[6.5, 6.9, 7.51], [3.71, 6.65, 2.91], [0.7, 5.93, 7.03], [7.72, 8.95, 2.54], [3.65, 5.37, 8.06], [4.62, 3.0, 8.93], [6.92, 3.96, 0.8], [3.33, 3.98, 0.69], [7.22, 0.11, 0.0], [0.41, 2.12, 4.67], [5.45, 2.39, 4.08], [7.03, 4.34, 7.03], [7.54, 9.41, 6.71], [3.71, 4.4, 4.24], [1.56, 10.68, 5.46], [10.45, 3.83, 7.87], [3.81, 7.83, 9.29], [7.93, 6.27, 1.76], [1.92, 6.19, 0.97], [5.95, 0.53, 8.41], [6.0, 7.76, 0.07], [8.0, 2.77, 4.86], [7.82, 6.98, 4.42], [6.41, 1.1, 6.04], [5.04, 1.51, 0.32], [4.48, 3.25, 6.45], [3.5, 8.3, 0.97], [10.46, 9.75, 3.97], [5.59, 10.3, 2.09], [9.88, 7.59, 2.65], [1.64, 0.63, 0.38], [6.72, 4.67, 3.44], [2.54, 0.14, 8.82], [8.56, 0.09, 8.6], [9.55, 3.6, 10.72], [7.42, 2.38, 9.29], [3.06, 1.84, 4.76], [8.98, 6.01, 7.55], [10.3, 1.65, 1.59], [0.09, 10.12, 9.64], [4.78, 9.22, 7.01], [7.49, 5.34, 9.49], [2.18, 6.38, 4.92], [1.34, 4.51, 9.84], [10.65, 9.97, 1.57], [1.55, 8.23, 2.66], [6.01, 9.48, 4.66], [9.6, 8.55, 8.12], [2.5, 7.7, 7.21], [4.82, 6.61, 5.4], [9.09, 3.87, 2.41], [4.75, 10.01, 10.44], [2.2, 3.17, 7.77], [1.62, 0.59, 2.94], [0.71, 7.53, 9.64], [0.43, 8.23, 5.76], [9.69, 4.78, 5.41], [9.97, 10.49, 6.44], [0.76, 3.89, 1.51], [0.55, 1.89, 9.3], [9.14, 8.35, 10.62], [7.38, 0.57, 3.54]], "Si": [[1.47, 7.08, 6.17], [0.67, 0.56, 1.66], [5.61, 0.07, 0.62], [4.16, 3.0, 4.84], [10.16, 5.12, 6.9], [3.7, 3.8, 7.83], [0.2, 9.8, 5.47], [2.66, 7.3, 1.89], [10.16, 3.27, 1.29], [6.63, 10.0, 3.3], [8.3, 7.39, 2.97], [7.3, 0.76, 9.28], [7.43, 5.67, 7.87], [10.38, 8.54, 9.54], [4.57, 8.34, 10.6], [1.63, 1.17, 4.48], [1.2, 0.44, 9.67], [3.7, 6.03, 4.42], [7.58, 4.65, 2.15], [8.89, 9.81, 7.44], [1.9, 4.61, 0.58], [0.07, 8.81, 2.75], [0.89, 3.36, 8.72], [6.85, 1.73, 4.59]]}}, "density": {"method": "The volume that VASP's r²SCAN+rVV10 gave after the learned potential's quench.", "known_error": "It was 4% from the measured density (root mean square) in 45 oxide glasses and dense films.", "g_per_cm3": 2.58}, "thermal_conductivity": {"method": "Calculated by the harmonic theory of Allen and Feldman, in r²SCAN+rVV10 without spin, by our plane-wave PAW DFT code. That relaxed the cell's atoms again at its volume, to 0.003 eV/Å, and found its force constants by perturbation theory, at 500 eV and Γ. They were interpolated to 4×4×4 wavevectors, with the long-ranged forces of the Born charges. A mode's diffusivity sums its couplings to the others by the heat flux, and we gave that sum's delta function a Gaussian's standard deviation of 1.4 meV, which is four spacings of the lower half of the modes. The modes have Bose–Einstein statistics, and the structure is frozen at every temperature. Anharmonicity, the long free paths of sound waves, any electrons' heat and a film's interfaces are left out.", "known_error": "It usually reads low, and it failed its check on films. For about 55 bulk oxide glasses at room temperature, it gave a median 0.8 of the measured value, and 0.65 to 1.1 for eight in ten. About a quarter of those were measured as diffusivities, which we multiplied by our own heat capacities. For 19 oxide and nitride films the median was 0.8 too, but that range was 0.5 to 1.6, and it predicted the changes between one laboratory's films no better than assuming none. In–Zn and In–Ga–Zn oxides read 0.45 to 0.75, and no oxide of Hf or Zr could be checked. Other temperatures are nearly unchecked, and the cold values can be much lower still, as Si₃N₄'s was at 100 K.", "at_300_k_w_per_m_k": 1.06, "along_x_y_and_z_at_300_k_w_per_m_k": [1.05, 1.13, 0.985], "by_temperature_w_per_m_k": {"100 K": 0.5, "150 K": 0.723, "200 K": 0.875, "250 K": 0.981, "300 K": 1.06, "400 K": 1.16, "500 K": 1.22, "600 K": 1.26}}, "dielectric_response": {"method": "Perturbation theory in r²SCAN+rVV10 by our DFT code, on a shifted 2×2×2 mesh, with the ions' part from the harmonic modes at Γ. One soft mode can dominate that part in a cell.", "known_error": "These weren't themselves checked against measurements. In 356 oxide cells both constants were a median 2% above those of a method in VASP, whose static constant erred by about 25% against measured oxides. That one was 1.6 to 1.8 times too high for five of nine films with much La or Zr, and only 0.4 to 0.6 of the four highest measured constants, those of Nb₂O₅, SrTa₂O₆, LaLuO₃ and a bismuth borate.", "electronic_dielectric_constant": 2.41, "static_dielectric_constant": 6.25, "mean_born_charges_e": {"Al": 2.68, "Mg": 2.05, "O": -1.67, "Si": 3.16}}, "run_times": ["r²SCAN+rVV10 relaxation, perturbation theory with a field and Allen–Feldman sums in our DFT code (99 atoms): 417 s on 16 vCPUs (AMD EPYC)."]}